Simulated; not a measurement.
{"formula": "CaMg2SbAs", "space_group": "P3m1", "property": "refractive index and optical absorption", "method": {"name": "r²SCAN+rVV10 by independent particles, moved to HSE06's gap, without excitons, local fields, phonons or spin–orbit coupling", "program": "dft", "known_error": "In our tests on 54 crystals with direct gaps over 1.2 eV, it missed the refractive index measured below the gap by 3% on average, while Abbe numbers were about a quarter too high, and absorption near the edge was often only half the measured."}, "notes": ["If p, d or f levels of Sb form a band edge, spin–orbit coupling mixes them, which can shrink the spread between polarisations.", "The onsets share the error of HSE06's gap. In our tests on 150 semiconductors to which it gave 1 to 4 eV, HSE06 missed the measured gap by 0.3 eV on average, and was up to about 1 eV too narrow in ionic ones.", "The remaining notes are on the crystal's structure and ground state.", "The gap in r²SCAN+rVV10 is typically 20 to 30% too narrow, by our tests.", "With spin–orbit coupling a gap in r²SCAN+rVV10 is usually too narrow, so it needn't be nearer the real one than the gap without."], "caution": "Some of these results are doubtful; see the notes after them.", "values": {"refractive_index_at_long_wavelengths": 2.95, "electronic_permittivity": 8.68, "refractive_index_at_589_nm": 3.43, "refractive_index_at_589_nm_by_polarisation": {"across c": 3.39, "along c": 3.53}, "birefringence_at_long_wavelengths": 0.077, "birefringence_at_589_nm": 0.139, "abbe_number": null, "onset_of_direct_absorption_at_1_per_μm_eV": 1.97, "onset_above_band_gap_eV": 0.4, "onset_of_direct_absorption_at_10_per_μm_eV": 2.71, "direct_absorption_at_589_nm_per_μm": 1.3, "efficiency_of_an_ideal_solar_cell_0.5_μm_thick_by_direct_absorption_percent": 18.3}, "structure": {"cell": {"a": 4.494, "c": 7.31}, "sites": [["Ca", "1a", 0, 0, 0], ["Mg", "1b", "1/3", "2/3", 0.3447], ["Mg", "1c", "2/3", "1/3", 0.6075], ["Sb", "1b", "1/3", "2/3", 0.7442], ["As", "1c", "2/3", "1/3", 0.2387]], "relaxed_in": "r²SCAN+rVV10", "starting_structure": "a calculated one from the Open Quantum Materials Database"}, "ground_state": {"method": "r²SCAN+rVV10", "program": "dft", "energy_above_hull_meV_per_atom": 24, "magnetic_order": "none"}, "notes_on_the_results": {"notes": ["Every transition is moved up by 0.09 eV, which makes the least direct gap 1.72 eV, as in HSE06. The band gap in HSE06 is 1.56 eV, and without phonons nothing is absorbed between the two.", "The transition across r²SCAN+rVV10's least direct gap, at Γ, is allowed: its Kane energy 2|p|²/m is 1.22 eV, as a mean over polarisations (1.8 across c and 0.00 along c). That is summed over the 2 transitions within about 0.03 eV of the lowest. Another strong transition lies only 0.05 eV higher, and isn't counted.", "Some polarisation reaches 1 per μm at 1.82 eV, and at 2.42 eV all of them do, a spread of 0.60 eV. By axis, it is first reached at 2.42 eV across c and 1.82 eV along c.", "Up to 9 eV, the mean ε₂, smoothed by 0.1 eV, has a peak of 18 at 3.7 eV.", "Light of 589 nm lies above the direct gap, so the index there is the real part of a complex one, which we haven't tested and which can change fast with the wavelength. The mean index rises by 0.5579 from 656 to 486 nm, for an Abbe number of 4.4, which doesn't count, since the crystal absorbs at or near those wavelengths.", "Sunlight (AM1.5G) offers 26.8 mA/cm² above the band gap of 1.56 eV, of which a film 500 nm thick on a mirror, with no reflection at its front, absorbs 15.9 by direct transitions. With only the radiative loss of a perfect absorber with that gap, a film's efficiency would be 18.3%.", "Spin–orbit coupling, which is left out, narrows the least direct gap by 0.20 eV, and may move the onsets by as much. The absorption at 589 nm could then be much stronger."]}, "run_times": {"this_property": ["HSE06 single point (5 atoms, 144 k-points): 8 s on 16 vCPUs (AMD EPYC).", "r²SCAN+rVV10 single point with independent-particle optics, 2 runs (5 atoms, 196 k-points): 15 s (1 k-point for the optics, 15 empty bands) and 4.5 min (29 empty bands, k·p interpolation between the k-points) on 4 vCPUs (AMD EPYC).", "Together these used 21 vCPU-minutes."]}}